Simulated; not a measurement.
{"formula": "La4YS4", "space_group": "I4/m", "property": "orbital make-up of the electronic states", "method": {"name": "r²SCAN+rVV10, with Löwdin's projections of the states", "program": "our DFT code", "known_error": "In our tests on 61 crystals, our DFT code and VASP agreed within 0.05 eV on a centre and 1 point on a share nine times in ten, but another choice of orbitals often changes a share by 10 to 60% of itself, and typically moves a centre by 0.1 eV, or by 0.3 for an early metal's d and 0.7 for a metal's p."}, "notes": ["Our DFT code projects the states on free atoms' orbitals, made orthogonal by Löwdin's method, and our own script averages over energy, so counts and shares are approximate.", "A shell's centre is the mean energy of the middle 80% of its filled states, over all its element's atoms, and its marks are the means around their 10% and 90% points. Its count includes its share of the bonds, so a formally empty shell has one too.", "Energies are from the Fermi level, and states are counted down to −12 eV, or −17 for La 5d, Y 4d and S 3p. A shell may have gaps between its marks, so its centre is a mean and needn't be a level. Weight in a distant band can pull a mark far out, and the centre too.", "Densities of states are of both spins, and are converged to about 5%, except beside narrow peaks and in dips. Those at the Fermi level are averaged over about 0.1 eV, so beside a steep edge they take in its tail.", "The rest of the states lies in shells that aren't named, such as most elements' outer s, or in no orbital, as between the atoms. Most metals' empty p shells aren't projected on, so their neighbours' counts and shares take in part of that weight.", "The d shells of La and Y are wide enough to take in part of the neighbours' states, so their weight in the filled states and at the Fermi level can be too high.", "The f shell of La is empty in the free atom, so its count is mixed in from other states, and its weight in the filled states and at the Fermi level depends much on the projection."], "values": {"filled_shells": {"La 5d": {"electrons_per_atom": 2.1, "centre_eV": null, "lower_mark_eV": null, "upper_mark_eV": -0.3}, "La 4f": {"electrons_per_atom": 0.2, "centre_eV": -2.39, "lower_mark_eV": -5.0, "upper_mark_eV": -0.1}, "Y 4d": {"electrons_per_atom": 1.9, "centre_eV": -2.44, "lower_mark_eV": null, "upper_mark_eV": -0.2}, "S 3p": {"electrons_per_atom": 4.5, "centre_eV": -4.69, "lower_mark_eV": -5.5, "upper_mark_eV": -4.1}}, "states_at_the_fermi_level_per_eV_per_atom": 0.69, "mean_states_per_eV_per_atom_in_ranges_from_the_fermi_level": {"−1.5 to 0 eV": 0.51, "−0.3 to 0 eV": 0.57, "0 to 0.3 eV": 0.75, "0 to 1.5 eV": 0.85}, "shares_at_the_fermi_level_percent": {"La 5d": 58, "Y 4d": 19, "La 4f": 11, "S 3p": 4, "the rest": 8}, "states_at_the_fermi_level_per_eV_per_atom_of_its_element": {"La 5d": 0.9, "La 4f": 0.17, "Y 4d": 1.18, "S 3p": 0.069}}, "structure": {"cell": {"a": 9.048, "c": 5.859}, "sites": [["La", "8h", 0.2014, 0.4025, 0], ["Y", "2a", 0, 0, 0], ["S", "8h", 0.0958, 0.7087, 0]], "relaxed_in": "r²SCAN+rVV10", "starting_structure": "a calculated one from the Alexandria database"}, "ground_state": {"method": "r²SCAN+rVV10", "program": "our DFT code", "energy_above_hull_meV_per_atom": 81, "magnetic_order": "none"}, "notes_on_the_results": {"notes": ["Part of La 5d lies far down, among the s bands, which pull its lower mark down to −8.7 eV, and can pull its centre too, which comes out at −2.85 eV, so neither is given as a value.", "Part of Y 4d lies far down, among the s bands, which pull its lower mark down to −8.1 eV, so that isn't given as a value.", "Within 1.5 eV of the Fermi level the density of states, per eV and atom and averaged over about 0.1 eV, is highest (1.89) at the upper end of that range. Within 1.5 eV of the Fermi level it is lowest (0.12) at the lower end of that range."]}, "run_times": {"this_property": ["Our DFT code, r²SCAN+rVV10 single point with density of states (9 atoms, 7×7×7 k-mesh, 14×14×14 k-mesh for the density of states): 33 s on 16 vCPUs (AMD EPYC)."]}}